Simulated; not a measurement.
{"formula": "BaAuZn2Ga", "space_group": "Imm2", "property": "relaxed structure and formation energy", "method": {"name": "r²SCAN", "program": "dft", "known_error": "On alloys and other crystals with few anions or none in our tests, it missed measured formation enthalpies by 0.05 eV per atom and volumes by 1.5% on average. Its competing phases and elements may have used any of our builds. Put on one zero, their energies agreed within 0.13 meV per atom in nine of ten, but about one magnetic run in fifty ended in another state."}, "notes": ["A learned potential took the relaxation's first steps, and DFT finished it. No distortion of lower symmetry was looked for, except any that an order of spins or orbitals brings, so the crystal may be unstable against one.", "The values with spin–orbit coupling rest on a further run, with no atom moved. All the others leave it out.", "The hull is built from a list of measured and predicted phases of these elements, in the same method. Most of those were relaxed by a learned potential and then loosely by DFT, which in a few left the potential's cell as it was.", "In our tests the cohesive energies of 22 transition metals missed by 0.4 eV per atom on average, and a compound carries its elements' errors in proportion.", "The states at the Fermi level are averaged over about 0.1 eV.", "A label such as Zn1 counts that element's sites, in the structure's order.", "The formation energy is relative to bcc Ba, fcc Au, hcp Zn and α-Ga.", "Our list of phases has no other structure of this formula, so none was compared."], "structure": {"cell": {"a": 4.677, "b": 4.718, "c": 10.167}, "sites": [["Ba", "2a", 0, 0, 0], ["Au", "2b", 0, 0.5, 0.2544], ["Zn", "2a", 0, 0, 0.63], ["Zn", "2b", 0, 0.5, 0.7519], ["Ga", "2a", 0, 0, 0.3692]], "relaxed_in": "r²SCAN", "before_relaxation": {"source": "a calculated one from the Alexandria database", "space_group": "Imm2", "cell": {"a": 4.724, "b": 4.753, "c": 10.35}, "sites": [["Ba", "2a", 0, 0, 0], ["Au", "2b", 0, 0.5, 0.2543], ["Zn", "2a", 0, 0, 0.6275], ["Zn", "2b", 0, 0.5, 0.7513], ["Ga", "2a", 0, 0, 0.3702]]}}, "values": {"formation_energy_eV_per_atom": -0.419, "energy_above_hull_meV_per_atom": 81, "cohesive_energy_eV_per_atom": 2.67, "band_gap_eV": 0.0, "states_at_fermi_level_per_eV_per_atom": 0.43, "unenhanced_sommerfeld_coefficient_mJ_per_K2_per_mol_of_atoms": 1.02, "density_g_per_cm3": 7.92, "volume_Å3_per_atom": 22.43, "magnetic_order": "none", "formation_energy_with_spin_orbit_eV_per_atom": -0.424, "band_gap_with_spin_orbit_eV": 0.0, "states_at_fermi_level_with_spin_orbit_per_eV_per_atom": 0.43, "dimensions_of_bonding": 3, "is_polar": true, "nearest_neighbours_Å": {"Au–Ga": 2.63, "Zn–Ga": 2.63, "Ba–Au": 3.42}, "neighbours": {"Ba": "4 Au (2 at 3.42 and 2 at 3.50 Å), 9 Zn at 3.45 to 3.76 Å and 5 Ga (4 at 3.58 and 1 at 3.75 Å)", "Au": "2 Ga at 2.63 Å, 2 Zn at 2.66 Å and 4 Ba (2 at 3.42 and 2 at 3.50 Å) [4 more Zn at 3.32 Å]", "Zn1": "1 Ga at 2.65 Å, 2 Au at 2.66 Å, 2 Zn at 2.66 Å and 5 Ba (4 at 3.57 and 1 at 3.76 Å)", "Zn2": "2 Ga at 2.63 Å, 2 Zn at 2.66 Å, 4 Au at 3.32 Å and 4 Ba (2 at 3.45 and 2 at 3.47 Å)", "Ga": "3 Zn (2 at 2.63 and 1 at 2.65 Å), 2 Au at 2.63 Å and 5 Ba (4 at 3.58 and 1 at 3.75 Å)"}, "lowest_mixture_of_other_formulas": [{"formula": "BaAuGa", "space_group": "P2_13", "share_of_atoms": 0.375, "formation_energy_eV_per_atom": -0.738, "structure_is_from": "OQMD"}, {"formula": "BaZn13", "space_group": "Fm-3c", "share_of_atoms": 0.35, "formation_energy_eV_per_atom": -0.216, "structure_is_from": "the Materials Project"}, {"formula": "BaAu2Zn3", "space_group": "Cmcm", "share_of_atoms": 0.15, "formation_energy_eV_per_atom": -0.493, "structure_is_from": "our own calculations"}, {"formula": "BaAuGa3", "space_group": "Cmcm", "share_of_atoms": 0.125, "formation_energy_eV_per_atom": -0.594, "structure_is_by_analogy": true}], "energy_above_that_mixture_meV_per_atom": 81}, "notes_on_the_results": {"notes": ["No lower state came from starting with parallel spins."]}, "run_times": {"relaxation_and_ground_state": ["The learned potential PET-MAD, first guess at the structure, which DFT may not use (5 atoms): 12 s on 4 vCPUs (AMD EPYC).", "r²SCAN single point, 5 runs (5 atoms): from 13 s (288 k-points, spin-polarised, light settings) to 24 s (864 k-points) on 4 vCPUs (Intel Xeon), summing to 88 s.", "r²SCAN relaxation (5 atoms, 320 k-points, 6 steps): 30 s on 4 vCPUs (Intel Xeon).", "r²SCAN relaxation (5 atoms, 864 k-points, 4 steps): 17 s on 16 vCPUs (Intel Xeon).", "r²SCAN single point with band energies (5 atoms, 432 k-points, bands at 326 k-points): 61 s on 4 vCPUs (Intel Xeon).", "r²SCAN single point with density of states (5 atoms, 6×6×6 k-mesh, 12×12×12 k-mesh for the density of states): 21 s on 4 vCPUs (Intel Xeon).", "r²SCAN+SOC single point with density of states (5 atoms, 6×6×6 k-mesh, 12×12×12 k-mesh for the density of states): 33 s on 16 vCPUs (Intel Xeon).", "Together these used 27 vCPU-minutes."]}}